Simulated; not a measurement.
{"formula": "Mg2TiO4", "space_group": "Fd-3m", "property": "Seebeck coefficient against doping and temperature", "of": {"carriers": "electrons"}, "method": {"name": "Boltzmann equation at a constant relaxation time, on HSE06's bands with spin–orbit coupling, as our own script fitted them to its levels and r²SCAN's", "program": "The DFT code and BoltzTraP2 26.3.1", "known_error": "In our only tests with gaps over 1 eV in r²SCAN, on three oxides and TiCoSb, whose gaps reach 2.2 eV, it fell short of all 14 measured coefficients, typically by a third."}, "notes": ["BoltzTraP2 interpolated the bands from 69 k-points that symmetry leaves distinct, and misses further points near the edges by about 2 meV.", "Each mass is that of one parabolic band with as many electrons and the same conductivity or Seebeck coefficient.", "While one sign of carrier conducts, the coefficient depends on how the relaxation time changes with energy, and not on its length. The second set of values has scattering in proportion to the density of states, which in doped crystals missed measurements by more, nearly always falling short, and sometimes had the wrong sign.", "Doping only moves the Fermi level in the static crystal's bands, which is crude at 10²¹ per cm³. Phonon drag and polarons are left out, and whether the crystal can be so doped or so heated isn't calculated.", "The remaining notes are on the crystal's structure and ground state.", "In a wide-gap oxide of Ti, V, Nb, Ta, Mo or W, the gap in r²SCAN is typically 0 to 15% below the measured edge of absorption, by our tests."], "caution": "Some of these results are doubtful; see the notes after them.", "values": {"net_doping_per_cm3": [1e+18, 1e+19, 1e+20, 1e+21], "seebeck_coefficient_microvolt_per_K": {"300 K": [-818, -620, -423, -240], "600 K": [-903, -704, -506, -309], "900 K": [-930, -732, -534, -335]}, "seebeck_coefficient_with_scattering_by_density_of_states_microvolt_per_K": {"300 K": [-697, -499, -302, -119], "600 K": [-826, -628, -430, -237], "900 K": [-890, -692, -494, -298]}, "conductivity_over_relaxation_time_1e18_per_ohm_m_s": {"300 K": [0.0048, 0.048, 0.47, 4.3], "600 K": [0.0027, 0.027, 0.27, 2.6], "900 K": [0.002, 0.02, 0.2, 2.0]}, "fermi_level_above_the_conduction_band_bottom_eV": {"300 K": [-0.17, -0.11, -0.05, 0.01], "600 K": [-0.43, -0.31, -0.19, -0.07], "900 K": [-0.7, -0.52, -0.34, -0.16]}, "conductivity_mass_in_electron_masses": {"300 K": [5.9, 5.9, 5.9, 6.6], "600 K": [10, 10, 10, 11], "900 K": [14, 14, 14, 14]}, "seebeck_mass_in_electron_masses": {"300 K": [12, 12, 12, 14], "600 K": [12, 12, 12, 12], "900 K": [9.8, 9.8, 9.8, 9.7]}, "highest_power_factor_over_relaxation_time_1e10_W_per_m_K2_s": {"300 K": 25, "600 K": 25, "900 K": 22}, "doping_at_that_power_factor_per_cm3": {"300 K": 1e+21, "600 K": 1e+21, "900 K": 1e+21}, "seebeck_coefficient_at_that_power_factor_microvolt_per_K": {"300 K": -240, "600 K": -309, "900 K": -335}, "gap_of_these_bands_eV": 6.29}, "structure": {"origin_choice": 2, "cell": {"a": 8.378}, "sites": [["Mg", "16c", 0, 0, 0], ["Ti", "8b", 0.375, 0.375, 0.375], ["O", "32e", 0.2482, 0.2482, 0.2482]], "relaxed_in": "r²SCAN", "starting_structure": "a calculated one from the Open Quantum Materials Database"}, "ground_state": {"method": "r²SCAN", "program": "dft", "energy_above_hull_meV_per_atom": 0, "magnetic_order": "none"}, "notes_on_the_results": {"notes": ["The electrons are so heavy that they may hop rather than move in bands, which the calculation assumes.", "The bands are r²SCAN's, corrected by a fit to HSE06's own levels at 35 k-points. Near the edges the fit misses a point that is left out of it by about 3 meV, on average.", "The bands have a gap of 6.29 eV, against a gap of 5.00 eV in r²SCAN with spin–orbit coupling.", "Within 0.3 eV of their bottom, the conduction bands have minima at Γ (one valley, shared by 2 bands), at a point near k = (0.6, 0, 0) (6 valleys, 0.07 eV higher) and at Γ (one valley, 0.13 eV higher). Here k is in the reciprocal axes of the conventional cell. Valleys with a barrier of under 15 meV between them count as one.", "The highest power factor is sought among the dopings of 10¹⁷ to 10²¹ per cm³ that give the coefficient the carriers' own sign, and leave the Fermi level within 0.5 eV of the gap. At 300, 600 and 900 K it is still rising at one of those limits."]}, "run_times": {"this_property": ["r²SCAN+SOC single point with band energies, 3 runs (14 atoms, 4×4×4 k-mesh): from 8 s (bands at 15 k-points) to 16 s (bands at 67 k-points) on 16 vCPUs (AMD EPYC), summing to 33 s.", "r²SCAN+SOC single point with band energies (14 atoms, 4×4×4 k-mesh, bands at 4 k-points): 10 s on 4 vCPUs (AMD EPYC).", "Gaussian-process model of a hybrid's correction to the bands, 3 runs: 2 to 3 s each on 4 vCPUs (AMD EPYC), summing to 7 s.", "HSE06+SOC single point with band energies, 2 runs (14 atoms, 3×3×3 k-mesh, light settings): 53 s (bands at 13 k-points) and 63 s (bands at 18 k-points) on 16 vCPUs (AMD EPYC).", "BoltzTraP2, band interpolation and Boltzmann transport (14 atoms, 19 bands, 69 irreducible k-points): 11 s on 4 vCPUs (AMD EPYC).", "BoltzTraP2, band interpolation and search for valleys (14 atoms, 19 bands, 69 irreducible k-points): 4 s on 4 vCPUs (AMD EPYC).", "Together these used 42 vCPU-minutes."]}}